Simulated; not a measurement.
{"formula": "HfO2", "crystal": "monoclinic HfO2", "space_group": "P2_1/c", "property": "how much a point defect lowers the lattice thermal conductivity", "of": {"defect": "As on O's site", "site": "4e (0.4295, 0.1655, 0.6568)", "charge": 1, "unpaired_electrons": 0, "guest's_distance_from_that_site_in_r²SCAN_Å": 1.3, "masses_amu": {"As": 74.9, "O": 16.0}, "1e20_per_cm3_as_percent_of_the_atoms": 0.11}, "series": ["Defects on O's site in monoclinic HfO2, at a charge of +1, as scatterers of heat", "As on O's site in monoclinic HfO2, at each charge, as a scatterer of heat", "As on O's site in different crystals, at a charge of +1, as a scatterer of heat"], "method": {"programs": "VASP 6.6.1 for the forces, phono3py 4.13 for three-phonon scattering and the Boltzmann equation, FourPhonon 1.3 for four-phonon scattering, and our own scripts for the sum over the three lowest branches, isotope scattering (by Tamura's formula), relaxations, force constants and T-matrix", "steps": ["The defect's spin and starting structure were taken from a separate search of ours in VASP, among several structures. By that search's energies in r²SCAN, set against HSE06's band edges, this is its stable charge for Fermi levels from 2.68 to 3.45 eV above the valence-band top, in a gap of 5.68 eV.", "It was relaxed in r²SCAN in supercells of 72 and 144 sites, and from r²SCAN's structure in HSE06 and in PBEsol in 72, each at that method's own lattice constants, in a uniform background charge. Its distances and stretching constants are given for the large supercell in r²SCAN, and for the small one in the other two.", "In each of those, force constants were calculated for the guest and its first neighbours, and for any far-moved or spin-bearing atoms and their neighbours, by moves of ±0.02 Å, with symmetry used for equivalent atoms. In r²SCAN's small supercell that was done for the nearest 17 atoms, out to about the second neighbours, and every method takes the outer ones' part from there. HSE06 and PBEsol take the change from the small supercell to the large one from r²SCAN. Further out, to about 9 Å, the change in the force constants comes from the defect's strain and the pure crystal's third-order constants.", "Each phonon's rate of scattering is the T-matrix's, which holds to all orders for one defect in an endless crystal (after Mingo and others, 2010). It's averaged over the defect's orientations, multiplied by the concentration, and added to the phonon's other rates. A rate that is given for a frequency is a weighted mean over the phonons within about 12% of it, each scaled to it as the fourth power (or within about 20% and as the square, for the pure crystal's). So near a sharp resonance it can be far from the rate at that very frequency. Mass and bonds interfere, so their separate parts don't add up to the whole. A resonance here is a frequency at which one scattering channel's phase shift rises through an odd multiple of π/2, where that channel scatters as strongly as it can. It may be sharp or very broad, and is counted only if the shift goes on by at least 0.1π before it falls back. The shifts are found with the crystal's spectrum smoothed over about 0.2% of its highest frequency, so a resonance that needs a sharper feature of that spectrum, such as a flat band's edge, isn't counted. In 200 tests on coarser grids of frequencies and wavevectors, 96% gave the same result within 3%. In the others the lowest resonance moved by up to 60%, or was found on only one grid.", "The pure crystal was relaxed in each method, at 0 K and with no thermal expansion. HSE06's was relaxed in r²SCAN with the hybrid's change in the forces and stress added, as found in a supercell of 72 atoms.", "Its harmonic force constants come from moving each atom by ±0.02 Å, in r²SCAN in a supercell of 144 atoms. HSE06's and PBEsol's are those, plus the method's own difference from r²SCAN in 72 atoms. Each supercell has one k-point, away from Γ, and a cutoff of 420 eV. The dipoles' long-range part has VASP's Born charges in PBEsol, and the electronic permittivity in r²SCAN from our DFT code. It's multiplied by 1.03 in HSE06 and 0.92 in PBEsol, as fitted to their distant force constants.", "Its third- and fourth-order constants were fitted to the forces in small, randomly shaken supercells, in r²SCAN and in PBEsol. HSE06 has no fit of its own. It takes r²SCAN's, with the third order multiplied by 1.02, the ratio of the two methods' cubic forces in one shaken supercell.", "The conductivity is the lattice's alone, with three-phonon, four-phonon and natural isotope scattering, and is a mean over directions unless one is named. Relaxation times were summed over a mesh of 2,197 wavevectors, except in the three lowest branches, which our own script summed over 6,000 distinct ones that crowd towards Γ. There the three- and four-phonon rates are interpolated, with the three-phonon ones near Γ calculated on meshes two and four times as fine. For longer waves than were calculated, both are taken to fall as the square of the frequency. What the full solution of the Boltzmann equation adds to the relaxation times' result was taken from a mesh of 125 wavevectors, and the tunnelling between branches was added."], "known_error": "This method missed our pass mark against measurements at 300 K. For 11 impurities that give few free carriers, r²SCAN's added thermal resistivity is typically off by a factor of 1.6, either way, where the mark was 1.5. The worst three are off by 2.5 to 3, and the conductivity itself typically by 22%. Of 21 pairs of their samples that differ clearly, 15 are in the right order. A twelfth impurity gave no result. No oxide is in that check. It's much worse for dopants that give free carriers. For five in Si, 3C-SiC and GaN, the measured added resistivity is typically four times r²SCAN's, and can be far more, probably because the carriers' own scattering is left out. So these values aren't those of a crystal with that many free carriers. The change in the force constants is cut off beyond the nearest atoms, in every method alike. Against r²SCAN's own forces for a frozen sound wave, on ten dopants, that put the bonds' part of the scattering off by about 10% in the middle of the acoustic band, and by a typical factor of 1.5 (2.7 at worst) at the lowest frequencies tested, either way. Against published calculations of 12 defects, r²SCAN's added resistivity is within 40% for nine. For three shallow dopants it's about two to four times smaller than theirs, which we haven't explained."}, "results": {"r²SCAN": {"mean_conductivity_at_300_K_without_free_carriers_W_per_m_K": {"pure": 13.1, "1e17 per cm³": 13.1, "1e18 per cm³": 13.0, "1e19 per cm³": 12.4, "1e20 per cm³": 9.38, "1e21 per cm³": 4.52}, "defects_per_cm3_that_lower_it_by": {"a tenth": 2.2e+19, "half": 3.6e+20}, "with_1e20_defects_per_cm3": {"fall_at_300_K_percent": 28, "added_thermal_resistivity_at_300_K_m_K_per_kW": 30, "conductivity_at_300_K_with_part_of_the_scattering_W_per_m_K": {"the change of mass alone": 12.6, "the change of the bonds alone": 9.67}, "other_conductivities_W_per_m_K": {"along a, at 300 K": {"pure": 13.1, "with_defects": 9.44}, "along b, at 300 K": {"pure": 14.9, "with_defects": 10.4}, "across a and b, at 300 K": {"pure": 11.2, "with_defects": 8.3}, "at 200 K": {"pure": 21.7, "with_defects": 13.0}, "at 400 K": {"pure": 9.51, "with_defects": 7.45}, "at 600 K": {"pure": 6.32, "with_defects": 5.4}, "with boundaries that limit free paths to 20 nm, at 300 K": {"pure": 5.41, "with_defects": 4.33}, "with boundaries that limit free paths to 100 nm, at 300 K": {"pure": 8.42, "with_defects": 6.08}, "with boundaries that limit free paths to 1000 nm, at 300 K": {"pure": 11.4, "with_defects": 7.92}}, "below_which_half_of_the_heat_is_carried_by_relaxation_times_at_300_K": {"frequency_THz": {"pure": 2.3}, "free_path_nm": {"pure": 41}}, "mean_scattering_rates_of_phonons_at_300_K_per_ns": {"1.5 THz": {"by_the_defects": 22, "by_their_mass_alone": 0.18, "by_their_bonds_alone": 15, "in_the_pure_crystal": 40}, "2 THz": {"by_the_defects": 98, "by_their_mass_alone": 0.73, "by_their_bonds_alone": 61, "in_the_pure_crystal": 61}, "3 THz": {"by_the_defects": 92, "by_their_mass_alone": 19, "by_their_bonds_alone": 83, "in_the_pure_crystal": 120}, "4 THz": {"by_the_defects": 98, "by_their_mass_alone": 14, "by_their_bonds_alone": 93, "in_the_pure_crystal": 180}, "6 THz": {"by_the_defects": 140, "by_their_mass_alone": 27, "by_their_bonds_alone": 140, "in_the_pure_crystal": 330}, "8 THz": {"by_the_defects": 130, "by_their_mass_alone": 42, "by_their_bonds_alone": 130, "in_the_pure_crystal": 670}}}, "lowest_resonance": {"frequency_THz": 2.0}, "the_guest's_neighbours": [{"to": "1 O", "distance_Å": 1.99, "stretching_constant_eV_per_Å2": 5.8}, {"to": "1 O", "distance_Å": 2.47, "stretching_constant_eV_per_Å2": 0.6}, {"to": "1 Hf", "distance_Å": 2.49, "stretching_constant_eV_per_Å2": 12.2}, {"to": "1 Hf", "distance_Å": 2.56, "stretching_constant_eV_per_Å2": 8.8}, {"to": "1 O", "distance_Å": 3.09, "stretching_constant_eV_per_Å2": 1.7}, {"to": "1 O", "distance_Å": 3.16, "stretching_constant_eV_per_Å2": 0.9}, {"to": "1 Hf", "distance_Å": 3.17, "stretching_constant_eV_per_Å2": 0.9}], "O's_neighbours_in_the_pure_crystal": [{"to": "1 Hf", "distance_Å": 2.03, "stretching_constant_eV_per_Å2": 7.6}, {"to": "1 Hf", "distance_Å": 2.04, "stretching_constant_eV_per_Å2": 6.7}, {"to": "1 Hf", "distance_Å": 2.13, "stretching_constant_eV_per_Å2": 3.9}, {"to": "1 O", "distance_Å": 2.52, "stretching_constant_eV_per_Å2": 4.9}, {"to": "1 O", "distance_Å": 2.56, "stretching_constant_eV_per_Å2": 4.6}], "principal_stiffnesses_against_moving_that_atom_alone_eV_per_Å2": {"As": [9.3, 12.6, 25.7], "O in the pure crystal": [5.1, 15.2, 26.8]}}, "HSE06": {"mean_conductivity_at_300_K_without_free_carriers_W_per_m_K": {"pure": 13.0, "1e17 per cm³": 13.0, "1e18 per cm³": 13.0, "1e19 per cm³": 12.4, "1e20 per cm³": 9.37, "1e21 per cm³": 4.53}, "defects_per_cm3_that_lower_it_by": {"a tenth": 2.2e+19, "half": 3.6e+20}, "with_1e20_defects_per_cm3": {"fall_at_300_K_percent": 28, "added_thermal_resistivity_at_300_K_m_K_per_kW": 30, "conductivity_at_300_K_with_part_of_the_scattering_W_per_m_K": {"the change of mass alone": 12.5, "the change of the bonds alone": 9.67}, "other_conductivities_W_per_m_K": {"along a, at 300 K": {"pure": 13.2, "with_defects": 9.52}, "along b, at 300 K": {"pure": 14.6, "with_defects": 10.2}, "across a and b, at 300 K": {"pure": 11.4, "with_defects": 8.41}, "at 200 K": {"pure": 21.7, "with_defects": 13.0}, "at 400 K": {"pure": 9.49, "with_defects": 7.45}, "at 600 K": {"pure": 6.31, "with_defects": 5.41}, "with boundaries that limit free paths to 20 nm, at 300 K": {"pure": 5.4, "with_defects": 4.33}, "with boundaries that limit free paths to 100 nm, at 300 K": {"pure": 8.4, "with_defects": 6.07}, "with boundaries that limit free paths to 1000 nm, at 300 K": {"pure": 11.3, "with_defects": 7.92}}, "below_which_half_of_the_heat_is_carried_by_relaxation_times_at_300_K": {"frequency_THz": {"pure": 2.3}, "free_path_nm": {"pure": 41}}, "mean_scattering_rates_of_phonons_at_300_K_per_ns": {"1.5 THz": {"by_the_defects": 23, "by_their_mass_alone": 0.17, "by_their_bonds_alone": 14, "in_the_pure_crystal": 40}, "2 THz": {"by_the_defects": 99, "by_their_mass_alone": 0.68, "by_their_bonds_alone": 60, "in_the_pure_crystal": 61}, "3 THz": {"by_the_defects": 91, "by_their_mass_alone": 18, "by_their_bonds_alone": 83, "in_the_pure_crystal": 120}, "4 THz": {"by_the_defects": 99, "by_their_mass_alone": 14, "by_their_bonds_alone": 93, "in_the_pure_crystal": 190}, "6 THz": {"by_the_defects": 140, "by_their_mass_alone": 26, "by_their_bonds_alone": 140, "in_the_pure_crystal": 330}, "8 THz": {"by_the_defects": 130, "by_their_mass_alone": 40, "by_their_bonds_alone": 130, "in_the_pure_crystal": 670}}}, "lowest_resonance": {"frequency_THz": 2.1}, "the_guest's_neighbours": [{"to": "1 O", "distance_Å": 1.97, "stretching_constant_eV_per_Å2": 7.4}, {"to": "1 O", "distance_Å": 2.49, "stretching_constant_eV_per_Å2": 0.7}, {"to": "1 Hf", "distance_Å": 2.5, "stretching_constant_eV_per_Å2": 12.0}, {"to": "1 Hf", "distance_Å": 2.55, "stretching_constant_eV_per_Å2": 9.6}, {"to": "1 Hf", "distance_Å": 2.58, "stretching_constant_eV_per_Å2": 7.8}, {"to": "1 O", "distance_Å": 3.07, "stretching_constant_eV_per_Å2": 1.7}, {"to": "1 O", "distance_Å": 3.14, "stretching_constant_eV_per_Å2": 0.9}, {"to": "1 Hf", "distance_Å": 3.18, "stretching_constant_eV_per_Å2": 1.0}], "O's_neighbours_in_the_pure_crystal": [{"to": "1 Hf", "distance_Å": 2.03, "stretching_constant_eV_per_Å2": 7.2}, {"to": "1 Hf", "distance_Å": 2.04, "stretching_constant_eV_per_Å2": 6.5}, {"to": "1 Hf", "distance_Å": 2.12, "stretching_constant_eV_per_Å2": 4.1}, {"to": "1 O", "distance_Å": 2.52, "stretching_constant_eV_per_Å2": 5.0}, {"to": "1 O", "distance_Å": 2.55, "stretching_constant_eV_per_Å2": 5.0}], "principal_stiffnesses_against_moving_that_atom_alone_eV_per_Å2": {"As": [9.8, 13.3, 26.6], "O in the pure crystal": [5.2, 15.7, 27.0]}}, "PBEsol": {"mean_conductivity_at_300_K_without_free_carriers_W_per_m_K": {"pure": 13.2, "1e17 per cm³": 13.2, "1e18 per cm³": 13.1, "1e19 per cm³": 12.4, "1e20 per cm³": 9.13, "1e21 per cm³": 4.25}, "defects_per_cm3_that_lower_it_by": {"a tenth": 1.9e+19, "half": 3e+20}, "with_1e20_defects_per_cm3": {"fall_at_300_K_percent": 31, "added_thermal_resistivity_at_300_K_m_K_per_kW": 34, "conductivity_at_300_K_with_part_of_the_scattering_W_per_m_K": {"the change of mass alone": 12.7, "the change of the bonds alone": 9.36}, "other_conductivities_W_per_m_K": {"along a, at 300 K": {"pure": 13.0, "with_defects": 9.06}, "along b, at 300 K": {"pure": 15.4, "with_defects": 10.3}, "across a and b, at 300 K": {"pure": 11.3, "with_defects": 8.03}, "at 200 K": {"pure": 22.2, "with_defects": 12.7}, "at 400 K": {"pure": 9.56, "with_defects": 7.26}, "at 600 K": {"pure": 6.33, "with_defects": 5.3}, "with boundaries that limit free paths to 20 nm, at 300 K": {"pure": 5.37, "with_defects": 4.26}, "with boundaries that limit free paths to 100 nm, at 300 K": {"pure": 8.44, "with_defects": 5.94}, "with boundaries that limit free paths to 1000 nm, at 300 K": {"pure": 11.4, "with_defects": 7.66}}, "below_which_half_of_the_heat_is_carried_by_relaxation_times_at_300_K": {"frequency_THz": {"pure": 2.3}, "free_path_nm": {"pure": 42}}, "mean_scattering_rates_of_phonons_at_300_K_per_ns": {"1.5 THz": {"by_the_defects": 58, "by_their_mass_alone": 0.19, "by_their_bonds_alone": 29, "in_the_pure_crystal": 40}, "2 THz": {"by_the_defects": 90, "by_their_mass_alone": 0.82, "by_their_bonds_alone": 91, "in_the_pure_crystal": 60}, "3 THz": {"by_the_defects": 94, "by_their_mass_alone": 21, "by_their_bonds_alone": 85, "in_the_pure_crystal": 120}, "4 THz": {"by_the_defects": 92, "by_their_mass_alone": 13, "by_their_bonds_alone": 90, "in_the_pure_crystal": 180}, "6 THz": {"by_the_defects": 130, "by_their_mass_alone": 26, "by_their_bonds_alone": 130, "in_the_pure_crystal": 320}, "8 THz": {"by_the_defects": 130, "by_their_mass_alone": 45, "by_their_bonds_alone": 120, "in_the_pure_crystal": 670}}}, "lowest_resonance": {"frequency_THz": 1.8}, "the_guest's_neighbours": [{"to": "1 O", "distance_Å": 2.03, "stretching_constant_eV_per_Å2": 4.7}, {"to": "1 O", "distance_Å": 2.43, "stretching_constant_eV_per_Å2": 0.5}, {"to": "1 Hf", "distance_Å": 2.49, "stretching_constant_eV_per_Å2": 11.8}, {"to": "1 Hf", "distance_Å": 2.58, "stretching_constant_eV_per_Å2": 8.3}, {"to": "1 O", "distance_Å": 3.09, "stretching_constant_eV_per_Å2": 1.7}, {"to": "1 O", "distance_Å": 3.14, "stretching_constant_eV_per_Å2": 1.0}, {"to": "1 Hf", "distance_Å": 3.16, "stretching_constant_eV_per_Å2": 0.9}], "O's_neighbours_in_the_pure_crystal": [{"to": "1 Hf", "distance_Å": 2.03, "stretching_constant_eV_per_Å2": 7.2}, {"to": "1 Hf", "distance_Å": 2.04, "stretching_constant_eV_per_Å2": 6.7}, {"to": "1 Hf", "distance_Å": 2.12, "stretching_constant_eV_per_Å2": 4.1}, {"to": "1 O", "distance_Å": 2.52, "stretching_constant_eV_per_Å2": 4.6}, {"to": "1 O", "distance_Å": 2.56, "stretching_constant_eV_per_Å2": 4.5}], "principal_stiffnesses_against_moving_that_atom_alone_eV_per_Å2": {"As": [8.3, 11.2, 24.6], "O in the pure crystal": [4.8, 14.6, 26.2]}}}, "agreement": "At 300 K, 1e20 of these defects per cm³ lower the mean conductivity by 28% in r²SCAN, 28% in HSE06 and 31% in PBEsol. So the methods agree closely on the added resistivity, whose largest value is 1.13 times the smallest. Beside that of the O that it replaces, the guest's mean stiffness is 1% higher in r²SCAN, 4% higher in HSE06 and 3% lower in PBEsol, so they disagree on that change's sign. In every method the change of the bonds alone scatters more than that of mass. The lowest resonance is at 2.0 THz in r²SCAN, 2.1 THz in HSE06 and 1.8 THz in PBEsol.", "structure": {"host": {"cell_in_Å": {"r²SCAN": {"a": 5.09, "b": 5.158, "c": 5.266, "β": 99.473}, "HSE06": {"a": 5.091, "b": 5.147, "c": 5.263, "β": 99.523}, "PBEsol": {"a": 5.075, "b": 5.156, "c": 5.243, "β": 99.625}}, "sites_in_r²SCAN": [["Hf", "4e", 0.2237, 0.0417, 0.2922], ["O", "4e", 0.0523, 0.7422, 0.5209], ["O", "4e", 0.4295, 0.1655, 0.6568]], "starting_structure": "a measured one from the Crystallography Open Database"}, "the_guest's_place_in_r²SCAN_as_fractions_of_the_cell": [0.429, 0.063, 0.882], "nearby_atoms_in_r²SCAN_in_Å_from_the_guest_with_x_along_a_and_y_in_the_plane_of_a_and_b": [["As", 0.0, 0.0, 0.0], ["O", -0.22, 1.44, 1.36], ["O", 0.9, -2.27, -0.34], ["Hf", 2.25, -0.59, -0.9], ["Hf", -1.16, 2.24, -0.47], ["Hf", -1.45, -0.2, 2.14], ["O", 0.28, -1.3, 2.47], ["O", -2.15, -1.68, 0.76], ["O", 2.68, 0.94, 0.49], ["O", -2.65, 0.98, 0.54], ["O", -1.55, -1.63, -1.85], ["O", -2.02, 1.06, -2.09], ["O", 0.73, 3.06, -0.28], ["O", 1.21, -1.08, -2.71], ["Hf", -0.57, -0.15, -3.12], ["Hf", -3.16, -0.54, -0.86], ["Hf", -0.94, -3.16, -0.47], ["Hf", 1.54, 2.5, 1.67]]}, "notes": {"on all the methods": ["These values are for this defect alone, spread at random, with no clusters or precipitates. The higher concentrations may be far more than the crystal can dissolve.", "A charged defect comes with free carriers or with other defects that balance its charge, and their own scattering is left out, as is any heat that carriers conduct. For a shallow dopant, the free carriers can scatter more than the dopant does.", "The charge's pull on the ions is included only within the supercell. In 16 tests in r²SCAN, carrying it on to 11 Å by Coulomb's law typically raised the added resistivity by about 10% (from −4 to +21%), so it's probably a little low here, unless other charges screen that pull. The rates at the lowest frequencies typically rose by half, and at most nearly threefold, while some others fell. In 56 more tests it moved the lowest resonance by over 10% in about a tenth, and at most by a factor of two.", "In r²SCAN the guest has moved 1.3 Å off the site of the O that it replaces, so it isn't a plain substitution, and is more like an interstitial beside a vacancy.", "Spin–orbit coupling is left out.", "In r²SCAN, the added resistivity at 1e20 per cm³ changes by 0.86% without the finest mesh of wavevectors, by relaxation times, and by 10% if the second neighbours' own force constants come from the strain alone.", "One of the pure crystal's shear moduli can be found from its long waves in two ways, which elasticity requires to agree. As speeds of sound, they differ by 9% in r²SCAN, probably from errors in the supercell's most distant force constants. ", "The fit of r²SCAN's third-order constants leaves 9.4% of the cubic forces unexplained, against 3 to 6% in most of our crystals, so the pure crystal's scattering is less sure.", "The pure crystal's own force constants and scattering rates were calculated once beforehand, in 731 core-hours, which the runs below leave out.", "VASP prints its BRMIX warning once in a charged cell's first, rough run, since that starts from neutral atoms' density. That one is harmless."]}, "run_times": ["r²SCAN relaxation in VASP (72 atoms): 708 s on 16 vCPUs (Intel Xeon).", "r²SCAN force constants in VASP, 4 runs (72 atoms): 837 to 2,561 s each on 16 vCPUs (AMD EPYC, Intel Xeon).", "the change in the force constants, and the supercell's stability, 4 runs: 2 to 3 s each on 4 vCPUs (AMD EPYC, Intel Xeon).", "r²SCAN relaxation in VASP, 2 runs (144 atoms): 483 to 1,589 s each on 32 vCPUs (AMD EPYC, Intel Xeon).", "r²SCAN force constants in VASP, 4 runs (144 atoms): 1,510 to 6,012 s each on 32 vCPUs (AMD EPYC).", "the T-matrix, and the Boltzmann equation in phono3py, 3 runs: 211 to 294 s each on 16 vCPUs (AMD EPYC, Intel Xeon).", "the scattering's phase shifts, for any resonances, 3 runs: 52 to 79 s each on 16 vCPUs (AMD EPYC, Intel Xeon).", "HSE06 relaxation in VASP, 2 runs (72 atoms): 429 to 1,814 s each on 16 vCPUs (AMD EPYC).", "HSE06 force constants in VASP, 7 runs (72 atoms): 1,722 to 2,551 s each on 16 vCPUs (AMD EPYC, Intel Xeon).", "PBEsol relaxation in VASP (72 atoms): 248 s on 16 vCPUs (AMD EPYC).", "PBEsol force constants in VASP (72 atoms): 1,272 s on 16 vCPUs (AMD EPYC)."]}